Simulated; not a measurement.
{"formula": "Ni2TaAl", "space_group": "Fm-3m", "property": "relaxed structure and ground state", "method": {"name": "r²SCAN", "program": "dft", "spin_orbit_shift_from": {"band gap": "r²SCAN+SOC", "formation energy": "r²SCAN+SOC"}, "in_general": "The crystal is relaxed with density functional theory in a plane-wave PAW code, using r²SCAN, a meta-GGA functional, with spin. DFT starts from a learned potential's guess (PET-MAD or PET-OMat) where that lies near the starting structure, and from the starting structure too where the guess goes far. A few collinear magnetic orders are tried wherever a moment survives, and the relaxation keeps the starting symmetry unless such an order lowers it. All this is at 0 K, for perfectly ordered crystals, without zero-point energy, spin–orbit coupling, a Hubbard U or long-range dispersion forces."}, "values": {"volume_Å3_per_atom": 13.07, "density_g_per_cm3": 10.34, "formation_energy_eV_per_atom": -0.474, "cohesive_energy_eV_per_atom": 5.69, "band_gap_eV": 0.0, "formation_energy_with_spin_orbit_eV_per_atom": -0.474, "band_gap_with_spin_orbit_eV": 0.0, "magnetic_order": "none"}, "structure": {"cell": {"a": 5.935}, "sites": [["Ni", "8c", 0.25, 0.25, 0.25], ["Ta", "4a", 0, 0, 0], ["Al", "4b", 0.5, 0.5, 0.5]], "relaxed_in": "r²SCAN", "starting_structure": "a calculated one from the Materials Project", "before_relaxation": {"space_group": "Fm-3m", "cell": {"a": 5.935}, "sites": [["Ni", "8c", 0.25, 0.25, 0.25], ["Ta", "4a", 0, 0, 0], ["Al", "4b", 0.5, 0.5, 0.5]]}}, "notes_on_the_results": {"notes": ["Relaxed Ni₂TaAl: space group Fm-3m, 4 atoms in the primitive cell, 13.07 Å³ per atom, 10.34 g/cm³", "Neighbours: Ni has 4 Ta at 2.57 Å, 4 Al at 2.57 Å and 6 Ni at 2.97 Å. Ta has 8 Ni at 2.57 Å and 6 Al at 2.97 Å. Al has 8 Ni at 2.57 Å and 6 Ta at 2.97 Å.", "Formation energy: −0.474 eV per atom, from ferromagnetic fcc Ni (space group Fm-3m), bcc Ta (space group Im-3m) and fcc Al (space group Fm-3m).", "Cohesive energy: 5.69 eV per atom, from free atoms. The elements' own are Ni 4.65, Ta 7.96, Al 3.59. The calculated values leave out spin–orbit coupling, which lowers the cohesive energy of this crystal by 0.16 eV per atom, to 5.53. That estimate combines the change in its formation energy with those in the elements' own cohesive energies.", "Magnetism: no moments. No lower state came from starting with parallel or opposed spins.", "Band gap (r²SCAN): none, so it is a metal. The density of states at the Fermi level, averaged over about 0.1 eV, is 0.51 per eV per atom.", "In r²SCAN it is a metal with spin–orbit coupling and without it. The coupling raises the density of states at the Fermi level by 0.02 per eV per atom, to 0.53.", "In r²SCAN the coupling hardly changes the formation energy."]}, "run_times": {"this_calculation": ["r²SCAN single point, 11 runs: from 3 s (4 atoms, 9×9×9 k-mesh, light settings) to 8 s (8 atoms, 432 k-points, spin-polarised, light settings) on 4 vCPUs, summing to 61 s.", "r²SCAN relaxation, 2 runs (4 atoms, 5 steps): 10 s (9×9×9 k-mesh) and 11 s (16×16×16 k-mesh) on 4 vCPUs.", "r²SCAN single point with band energies (4 atoms, 1,024 k-points, bands at 145 k-points): 4 s on 4 vCPUs (Intel Xeon 6975P-C).", "r²SCAN single point with density of states (4 atoms, 14×14×14 k-mesh): 7 s on 4 vCPUs (Intel Xeon 6975P-C).", "r²SCAN+SOC single point with density of states (4 atoms, 14×14×14 k-mesh): 18 s on 4 vCPUs (Intel Xeon Platinum 8488C).", "Together these used 7.4 vCPU-minutes."]}}